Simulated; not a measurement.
{"formula": "YAg6O8Cl", "space_group": "Fm-3m", "property": "relaxed structure and formation energy", "method": {"name": "r²SCAN", "program": "dft", "known_error": "On oxides and halides in our tests, it missed measured formation enthalpies by 0.07 eV per atom and volumes by 1% on average. Its competing phases and elements may have used any of our builds. Put on one zero, their energies agreed within 0.13 meV per atom in nine of ten, but about one magnetic run in fifty ended in another state."}, "notes": ["A learned potential took the relaxation's first steps, and DFT finished it. No distortion of lower symmetry was looked for, except any that an order of spins or orbitals brings, so the crystal may be unstable against one.", "The hull is built from a list of measured and predicted phases of these elements, in the same method. Most of those were relaxed by a learned potential and then loosely by DFT, which in a few left the potential's cell as it was.", "In our tests the cohesive energies of 22 transition metals missed by 0.4 eV per atom on average, and a compound carries its elements' errors in proportion.", "The states at the Fermi level are averaged over about 0.1 eV.", "Our list of phases has no other structure of this formula, so none was compared."], "caution": "Some of these results are doubtful; see the notes after them.", "values": {"formation_energy_eV_per_atom": -0.81, "energy_above_hull_meV_per_atom": 0, "cohesive_energy_eV_per_atom": 3.64, "band_gap_eV": 0.0, "states_at_fermi_level_per_eV_per_atom": 0.6, "unenhanced_sommerfeld_coefficient_mJ_per_K2_per_mol_of_atoms": 1.41, "density_g_per_cm3": 6.17, "volume_Å3_per_atom": 15.14, "magnetic_order": "none", "list_of_orders": [{"order": "parallel spins", "energy_meV_per_magnetic_atom": -1.0}, {"order": "no moments", "energy_meV_per_magnetic_atom": 0}], "dimensions_of_bonding": 3, "is_polar": false, "nearest_neighbours_Å": {"Ag–O": 2.08, "Y–O": 2.38, "Ag–Cl": 3.5}, "neighbours": {"Ag": "4 O at 2.08 Å, 2 Y at 3.50 Å, 8 Ag at 3.50 Å and 2 Cl at 3.50 Å", "Y": "8 O at 2.38 Å [YO₈ cube]", "Cl": "12 Ag at 3.50 Å", "O": "3 Ag at 2.08 Å and 1 Y at 2.38 Å"}, "lowest_mixture_of_other_formulas": [{"formula": "YAg2O4", "space_group": "C2/c", "share_of_atoms": 0.438, "formation_energy_eV_per_atom": -1.505, "structure_is_by_analogy": true}, {"formula": "AgO", "space_group": "P2_1/c", "share_of_atoms": 0.375, "formation_energy_eV_per_atom": -0.156, "structure_is_from": "the Materials Project"}, {"formula": "AgCl", "space_group": "Fm-3m", "share_of_atoms": 0.125, "formation_energy_eV_per_atom": -0.642, "structure_is_from": "the Materials Project"}, {"formula": "O2", "space_group": "C2/m", "share_of_atoms": 0.062, "formation_energy_eV_per_atom": -0.028, "structure_is_from": "the Materials Project"}], "energy_above_that_mixture_meV_per_atom": -11}, "structure": {"cell": {"a": 9.896}, "sites": [["Ag", "24d", 0, 0.25, 0.25], ["Y", "4a", 0, 0, 0], ["Cl", "4b", 0.5, 0.5, 0.5], ["O", "32f", 0.139, 0.139, 0.139]], "relaxed_in": "r²SCAN", "before_relaxation": {"source": "a guess, made by putting other elements into another crystal's structure, and relaxing or resizing it with learned potentials", "space_group": "Fm-3m", "cell": {"a": 9.906}, "sites": [["Ag", "24d", 0, 0.25, 0.25], ["Y", "4a", 0, 0, 0], ["Cl", "4b", 0.5, 0.5, 0.5], ["O", "32f", 0.139, 0.139, 0.139]]}}, "notes_on_the_results": {"notes": ["Through its 2 Cl and 4 O, Ag shares edges with 8 Ag and 2 Y, and corners with 14 Ag (Ag–Cl–Ag 90 to 180°). Through its 8 O, Y shares edges with 12 Ag.", "The formation energy is relative to fcc Ag, hcp Y (ferromagnetic in r²SCAN, unlike the real metal; the moments lower that metal by about 40 meV per Y atom), Cl₂ molecules and O₂ molecules.", "The relaxed crystal is itself among the listed phases, one built by analogy with a form of YCu₆ClO₈.", "No state is clearly lower than this one, of those found from seven collinear starts. The list's distances and energies, per Ag, are from rougher runs with fewer k-points, on the structure relaxed from parallel spins. With the two compared states relaxed and with the full k-points, the lowest of them lies 0.1 meV per Ag below this state, which is too little to count.", "By the formula's charges, there are holes on its Ag or its anions, which r²SCAN may spread too far. So the real crystal may have moments or a gap, as most other salts with such holes do in our calculations."]}, "run_times": {"relaxation_and_ground_state": ["The learned potential PET-MAD, first guess at the structure, which DFT may not use (16 atoms): 7 s on 4 vCPUs (AMD EPYC).", "r²SCAN single point, 10 runs (16 atoms): from 9 s (5×5×5 k-mesh, light settings) to 44 s (5×5×5 k-mesh, spin-polarised, light settings) on 4 vCPUs (Intel Xeon), summing to 3.9 min.", "r²SCAN single point, 6 runs (32 atoms, 54 k-points, spin-polarised, light settings): 19 to 67 s each on 16 vCPUs, summing to 4.0 min.", "r²SCAN relaxation, 5 runs (16 atoms): from 7 s (7×7×7 k-mesh, 2 steps) to 21 s (7×7×7 k-mesh, spin-polarised, 2 steps) on 16 vCPUs (Intel Xeon), summing to 81 s.", "r²SCAN single point with band energies (16 atoms, 6×6×6 k-mesh, bands at 45 k-points): 6 s on 16 vCPUs (AMD EPYC).", "Together these used 1.7 vCPU-hours."]}}